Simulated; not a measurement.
{"formula": "MnAg2Zn4", "space_group": "Cmmm", "property": "magnetic moments under pressure", "method": {"name": "r²SCAN, from cells of slightly less and more volume with the shape and atoms relaxed, at 0 K", "program": "dft", "known_error": "In our tests of r²SCAN on three strongly magnetic metals, the net moment's fall with pressure was within 12% of the measured one in two of them, but three times too small in YFe₂, and in 29 crystals whose d ln m/d ln V was 1 or more, another meta-GGA found no magnetic order in half, and typically differed by a factor of two in the rest."}, "notes": ["The remaining notes are on the crystal's structure and ground state.", "r²SCAN can give a metal moments that are too large, or that the real one lacks, and can choose the wrong order."], "caution": "Some of these results are doubtful; see the notes after them.", "values": {"log_moment_slope_with_log_volume": 0.75, "hydrostatic_bulk_modulus_GPa": 91.8}, "structure": {"cell": {"a": 2.831, "b": 27.046, "c": 2.794}, "sites": [["Mn", "2a", 0, 0, 0], ["Ag", "4j", 0, 0.2958, 0.5], ["Zn", "4i", 0, 0.133, 0], ["Zn", "4j", 0, 0.4325, 0.5]], "relaxed_in": "r²SCAN", "starting_structure": "a calculated one from the Alexandria database"}, "ground_state": {"method": "r²SCAN", "program": "dft", "energy_above_hull_meV_per_atom": 62, "magnetic_order": "ferromagnetic", "kind_of_order_is_decided_in_this_method": false}, "notes_on_the_results": {"notes": ["With 2% less and more volume (steps of 0.02 in ln V), and the shape and atoms relaxed, in the same magnetic order, the pressure changes by +1.88 and −1.79 GPa, which is a bulk modulus of 91.8 GPa. Each 1% of volume changes a by 0.29%, b by 0.35% and c by 0.36%.", "The integral of the spin density's size, which is 0.61 μB per atom, changes by −1.87% when squeezed and by +1.13% when stretched, so d ln m/d ln V is 0.75. The net moment changes by −0.082 and +0.045 μB per formula unit.", "Its elastic constants didn't settle whether the structure is mechanically stable, and these results are for it with its symmetry kept.", "The remaining notes are on the crystal's structure and ground state.", "The magnetic order is undecided, since the lowest states are too close to rank with confidence."]}, "run_times": {"this_property": ["r²SCAN relaxation in a fixed cell, 8 runs (7 atoms, 792 k-points, spin-polarised): from 33 s (4 steps) to 60 s (3 steps) on 16 vCPUs, summing to 5.9 min."]}}